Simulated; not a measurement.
{"film": "amorphous Ga–Zn oxide (Ga:Zn = 1:1)", "defect": "one added H", "method": "Plane-wave PAW DFT in VASP 6.6.1, with the potentials In_d, Ga_d_GW, Zn, O and H, at 450 eV, in a periodic amorphous cell of about 72 metal atoms, made self-consistent at the one k-point (¼, ¼, ¼). Each run begins with a rough one in PBEsol, which in a charged cell gives a BRMIX warning, as it starts from neutral atoms. Every run is a single point at a structure that r²SCAN relaxed in our DFT code, in a cell that a learned potential had quenched. A defect's structure is a minimum from a search about one site. It needn't be the lowest there, nor its charge the stable one. The cell has one defect for about 100 O, and a uniform background cancels any charge. Its O are matched to the perfect film's by the least movement, which also names any vacant site, and a distance from the defect is from the nearest of that site and its H. r²SCAN and LAK are meta-GGAs, and HSE06 is a screened hybrid. A quadrupole coupling, as NMR sees it, is C_Q = eQV_zz/h, where V_zz is the largest principal value in size of the electric field gradient at the nucleus, with the atoms at rest and no spin. η is that tensor's asymmetry, from 0 to 1, and near 1 the sign of C_Q means little. Q is 2.85783 for ²H, −25.58 for ¹⁷O, 772 for ¹¹⁵In, 107 for ⁷¹Ga and 122 for ⁶⁷Zn, in mb (Pyykkö, Mol. Phys. 116, 1328, 2018), the last good to 8%. The cores are frozen, so their polarisation is left out. The atoms described are any H, any hydroxyl's O, the nearest metal to any H on metal and, where electrons are trapped, the nearby metal or pair of metals whose spheres gain most s electrons in r²SCAN. Beside an H, those must also match the metals that hold the electrons in our DFT code. If that leaves no O or no metal, the most changed one is added, which is that within 4 Å whose 1s level the defect moves most, up or down. In, Ga and Zn count as bonded to O within 2.65, 2.35 and 2.5 Å, and to H within 2.45, 2.2 and 2.25, and H to O within 1.3.", "film's_making": "The film is modelled by 8 cubic, periodic and stoichiometric cells of 162 atoms, with no surface and no hydrogen of their own. A learned potential cooled each from a melt, at 10 K/ps from 1,900 to 700 K, at no pressure. r²SCAN relaxed the cells to zero pressure, though a cube keeps a shear stress of about 1 GPa, and aged them: it put a vacancy (neutral, and +2) or a proton at each O, or a hydride beside each metal atom, relaxed, undid that and relaxed again, and kept any form that was over 0.04 eV lower with no O–O or metal–metal bond. A wider search can still find lower ones. A sputtered or ALD film isn't made so, and its structure may differ.", "known_errors": "Against PySCF's r²SCAN with all electrons in 11 small molecules, the gradients at In, Ga and Zn were on average 10 to 12% too small with the usual potentials, and 2 to 4% with semicore ones, which free the next s and p shells. With either they were about 4% too small at O, and 3% too large at H. In four cells of amorphous InGaZnO₄, semicore potentials raised In's by 10%, Ga's by 9% and Zn's by 4%. No value here is corrected for that. In five defects' cells with the usual potentials, a cutoff of 600 eV or four k-points moved an element's in r²SCAN by under 1% on average. No larger cell was tried, and no second code has repeated a film.", "lab_check": "Against seven measured couplings of Zn, Ga and O in crystalline oxides and hydroxides, r²SCAN's median miss was 20%, which misses our bar of 15%, LAK's 20% and HSE06's 18%. r²SCAN's were 20 to 26% too small at three Ga, 43% at the one Zn, and up to 17% too large at three O. With semicore potentials, which we tried afterwards, its median miss was 18%. We found none at In or H, or in a film.", "series": "Quadrupole couplings: added H atoms in amorphous Ga–Zn oxide (Ga:Zn = 1:1)", "cell": {"name": "cell 6, site 107", "atoms_with_no_defect": "Ga36 Zn36 O90", "side_Å": 12.66, "film's_density_g/cm³": 5.17}, "charge": "−1", "hydrogen_is": "H on metal", "atoms_within_4_Å_of_the_defect_or_described_below,_by_their_numbers_in_this_cell,_xyz_in_Å": "H 162: 0.00 0.00 0.00; Zn 40: -1.39 -0.47 -0.78; Ga 12: 1.36 -0.53 -0.98; O 146: 0.28 -2.06 -1.21; O 136: 1.62 1.32 -1.21; O 154: -2.05 1.15 0.60; O 90: 0.77 1.15 2.10; O 96: 2.29 -0.94 0.64; O 75: -0.01 -1.60 2.05; Zn 71: 1.37 2.20 0.52; O 158: -1.19 0.79 -2.28; Ga 26: -1.11 1.19 2.20; Zn 39: -1.13 2.36 -0.83; Ga 14: 1.49 -0.65 2.31; Zn 49: 0.30 -2.84 0.53; O 141: -2.83 -1.74 -0.95; O 151: -0.09 3.60 0.50; O 115: 2.57 -0.94 -2.53; Ga 13: 1.36 2.38 -2.70", "about_this_form": ["This form came from a search for H on metal, which usually isn't the lowest at this charge: in r²SCAN a hydroxyl beside a metal–metal bond is often lower."], "nuclei": [{"nucleus": "²H of atom 162", "is": "an H on metal", "neighbours_(and_how_many_O_each_metal_has)": "Zn at 1.66 Å (4 O), Ga at 1.76 Å (4 O); nearest O at 2.41 and 2.41 Å", "C_Q_MHz": {"r²SCAN": 0.044, "LAK": 0.045, "HSE06": 0.046}, "η": {"r²SCAN": 0.95, "LAK": 0.96, "HSE06": 0.95}}, {"nucleus": "¹⁷O of atom 146", "is": "the most changed O within 4 Å", "neighbours_(and_how_many_O_each_metal_has)": "Ga at 1.88 Å (4 O), Zn at 1.91 Å (4 O), Zn at 1.94 Å (4 O), Zn at 2.35 Å (4 O)", "from_the_defect_Å": 2.41, "in_the_perfect_film": "Ga at 1.86 Å (4 O), Zn at 1.96 Å (4 O), Zn at 2.07 Å (4 O), Zn at 2.08 Å (4 O)", "moved_from_there_Å": 0.39, "in_the_perfect_film_in_r²SCAN": {"C_Q_MHz": -2.05, "η": 0.31}, "C_Q_MHz": {"r²SCAN": 3.46, "LAK": 3.29, "HSE06": 3.59}, "η": {"r²SCAN": 0.4, "LAK": 0.46, "HSE06": 0.38}}, {"nucleus": "⁶⁷Zn of atom 40", "is": "the nearest metal to an H on metal", "neighbours": "O at 1.93, 1.97, 2.23 and 2.35 Å; H at 1.66 Å; nearest metal Ga at 2.76 Å", "from_the_defect_Å": 1.66, "in_the_perfect_film": "O at 1.92, 1.93, 2.07 and 2.07 Å; nearest metal Zn at 2.87 Å", "moved_from_there_Å": 0.18, "in_the_perfect_film_in_r²SCAN": {"C_Q_MHz": -21.1, "η": 0.59}, "C_Q_MHz": {"r²SCAN": -22.7, "LAK": -23.4, "HSE06": -23.8}, "η": {"r²SCAN": 0.86, "LAK": 0.86, "HSE06": 0.86}}], "other_atoms_within_4_Å": {"columns": "the atom (and its neighbours), its distance from the defect in Å, C_Q in MHz in the perfect film in r²SCAN, the same here in r²SCAN, LAK and HSE06, and η here in r²SCAN", "rows": ["Ga 12 (4 O and 1 H, was 4 O) 1.76 12.2 -19.3 -19.3 -20.2 0.59", "O 136 (Ga2Zn) 2.41 5.25 5.24 4.89 5.42 0.34", "O 154 (GaZn3) 2.42 -2.85 -3.60 -3.50 -3.72 0.75", "O 90 (Ga2Zn2) 2.51 2.97 3.21 3.14 3.26 0.62", "O 96 (Ga3) 2.56 5.33 5.23 4.92 5.42 0.30", "O 75 (GaZn2) 2.60 -2.62 -3.41 -3.14 -3.59 0.94", "Zn 71 (4 O) 2.65 -16.5 14.5 14.7 14.7 0.58", "O 158 (Zn4) 2.69 -3.38 -3.18 -3.05 -3.29 0.77", "Ga 26 (4 O) 2.74 -15.7 -15.5 -15.7 -16.3 0.85", "Zn 39 (5 O) 2.75 13.2 12.8 13.2 13.1 0.97", "Ga 14 (4 O) 2.82 -24.8 -22.3 -22.4 -23.5 0.56", "Zn 49 (4 O) 2.90 21.1 26.3 26.7 26.9 0.64", "O 141 (GaZn3) 3.46 -3.09 -2.84 -2.70 -2.97 0.93", "O 151 (GaZn3) 3.63 -3.42 -3.69 -3.55 -3.81 0.83", "O 115 (Ga2Zn2) 3.73 2.59 2.36 2.29 2.44 0.28", "Ga 13 (4 O) 3.85 -14.8 12.9 13.1 13.5 0.79"]}, "run_times": ["r²SCAN ground state, with core levels and field gradients, in VASP, 2 runs (162 to 163 atoms): 471 to 529 s each on 16 vCPUs (AMD EPYC).", "LAK ground state, with core levels and field gradients, in VASP (163 atoms): 726 s on 16 vCPUs (AMD EPYC).", "HSE06 ground state, with core levels and field gradients, in VASP (163 atoms): 3,078 s on 16 vCPUs (AMD EPYC)."]}